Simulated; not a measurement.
{"formula": "Sc2CoPt", "space_group": "Fm-3m", "property": "relaxed structure and formation energy", "method": {"name": "r²SCAN", "program": "dft", "known_error": "On magnetic metals in our tests, it missed measured formation enthalpies by 0.08 eV per atom and volumes by 2% on average. Its competing phases and elements may have used any of our builds. Put on one zero, their energies agreed within 0.13 meV per atom in nine of ten, but about one magnetic run in fifty ended in another state."}, "notes": ["A learned potential took the relaxation's first steps, and DFT finished it. No distortion of lower symmetry was looked for, except any that an order of spins or orbitals brings, so the crystal may be unstable against one.", "The values with spin–orbit coupling rest on a further run, with no atom moved and the spins started along c. All the others leave it out.", "The hull is built from a list of measured and predicted phases of these elements, in the same method. Most of those were relaxed by a learned potential and then loosely by DFT, which in a few left the potential's cell as it was.", "In our tests the cohesive energies of 22 transition metals missed by 0.4 eV per atom on average, and a compound carries its elements' errors in proportion.", "The states at the Fermi level are averaged over about 0.1 eV.", "The formation energy is relative to hcp Sc (ferromagnetic in r²SCAN, unlike the real metal; the moments lower that metal by about 40 meV per Sc atom), ferromagnetic fcc Co (lower in r²SCAN than its usual form) and fcc Pt.", "Our list of phases has no other structure of this formula, so none was compared.", "The relaxed crystal is itself among the listed phases, one from the Materials Project.", "r²SCAN puts the magnetic metals Cr, Fe and Co too low in energy beside many of their compounds, so one that has been made can seem unstable, most of all where that element is among its competing phases. In our tests, the formation energies of CoSb, Co₂P, Zr₂Co, HfCo₂, FeGe, FeSi and Cr₃Si lay about 0.1 to 0.2 eV per atom above measured ones, but those of Pt's alloys with Cr or Fe (CrPt₃, FePt, FePt₃ and Fe₃Pt) lay about as far below.", "r²SCAN can give a metal moments that are too large, or that the real one lacks, and can choose the wrong order."], "values": {"formation_energy_eV_per_atom": -0.857, "energy_above_hull_meV_per_atom": 0, "cohesive_energy_eV_per_atom": 5.47, "band_gap_eV": 0.0, "states_at_fermi_level_per_eV_per_atom": 0.31, "unenhanced_sommerfeld_coefficient_mJ_per_K2_per_mol_of_atoms": 0.73, "density_g_per_cm3": 8.49, "volume_Å3_per_atom": 16.82, "magnetic_order": "ferromagnetic", "kind_of_order_is_decided_in_this_method": true, "net_moment_μB_per_formula_unit": 1.04, "formation_energy_with_spin_orbit_eV_per_atom": -0.853, "band_gap_with_spin_orbit_eV": 0.0, "states_at_fermi_level_with_spin_orbit_per_eV_per_atom": 0.32, "dimensions_of_bonding": 3, "is_polar": false, "nearest_neighbours_Å": {"Sc–Co": 2.8, "Sc–Pt": 2.8}, "neighbours": {"Sc": "4 Pt at 2.80 Å, 4 Co at 2.80 Å and 6 Sc at 3.23 Å", "Co": "8 Sc at 2.80 Å and 6 Pt at 3.23 Å", "Pt": "8 Sc at 2.80 Å and 6 Co at 3.23 Å"}, "lowest_mixture_of_other_formulas": [{"formula": "Sc3CoPt2", "space_group": "Cmmm", "share_of_atoms": 0.6, "formation_energy_eV_per_atom": -1.009, "structure_is_from": "Alexandria"}, {"formula": "Sc4Co3Pt", "space_group": "R-3m", "share_of_atoms": 0.4, "formation_energy_eV_per_atom": -0.591, "structure_is_by_analogy": true}], "energy_above_that_mixture_meV_per_atom": -15}, "structure": {"cell": {"a": 6.456}, "sites": [["Sc", "8c", 0.25, 0.25, 0.25], ["Co", "4a", 0, 0, 0], ["Pt", "4b", 0.5, 0.5, 0.5]], "relaxed_in": "r²SCAN", "before_relaxation": {"source": "a calculated one from the Materials Project", "space_group": "Fm-3m", "cell": {"a": 6.467}, "sites": [["Sc", "8c", 0.25, 0.25, 0.25], ["Co", "4a", 0, 0, 0], ["Pt", "4b", 0.5, 0.5, 0.5]]}}, "run_times": {"relaxation_and_ground_state": ["The learned potential PET-OMat, first guess at the structure, which DFT may not use (4 atoms): 6 s on 4 vCPUs (AMD EPYC).", "r²SCAN single point, 6 runs: from 5 s (4 atoms, 5×5×5 k-mesh, spin-polarised) to 20 s (8 atoms, 432 k-points, spin-polarised, light settings) on 4 vCPUs (Intel Xeon), summing to 61 s.", "r²SCAN single point, 3 runs (spin-polarised): from 10 s (16 atoms, 216 k-points, light settings) to 19 s (8 atoms, 1,728 k-points) on 16 vCPUs (AMD EPYC), summing to 41 s.", "r²SCAN relaxation (4 atoms, 8×8×8 k-mesh, spin-polarised, 5 steps): 9 s on 4 vCPUs (Intel Xeon).", "r²SCAN relaxation, 3 runs (spin-polarised, 4 steps): from 9 s (4 atoms, 15×15×15 k-mesh) to 26 s (8 atoms, 1,728 k-points) on 16 vCPUs (AMD EPYC), summing to 45 s.", "r²SCAN single point with band energies (4 atoms, 3,456 k-points, bands at 132 k-points, spin-polarised): 38 s on 4 vCPUs (Intel Xeon).", "r²SCAN single point with density of states (4 atoms, 13×13×13 k-mesh, spin-polarised): 30 s on 4 vCPUs (Intel Xeon).", "r²SCAN+SOC single point with density of states (4 atoms, 13×13×13 k-mesh): 21 s on 16 vCPUs (AMD EPYC).", "Together these used 38 vCPU-minutes."]}}